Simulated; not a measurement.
{"formula": "Ca3Al2Si3O12", "space_group": "Ia-3d", "property": "point defect", "of": {"defect": "Al vacancy"}, "method": {"name": "r²SCAN supercell at one k-point, searched from several starting structures in PBEsol, corrected for its size, and set against HSE06's band edges", "program": "VASP 6.6.1, with our DFT code for the band edges and the permittivity, and pydefect 0.10.1 for the correction", "known_error": "This sort of defect wasn't checked systematically, but donors' levels deeper than 0.1 eV were 0.4 eV from measured ones on average, and anion vacancies' 0.6 eV, and localised holes were up to 0.8 eV too deep; formation energies were 0.5 eV off for Schottky and Frenkel pairs, nearly all in halides, and a like calculation of neutral oxygen vacancies was 0.8 eV off."}, "notes": ["At a charge of −1 or above, the vacancy's holes can bond the anions around it in many ways. So further starting structures brought those anions together, or moved one towards the empty site. The most promising new structures, if any, were also relaxed in r²SCAN, and count where it finds them clearly lower. A still lower one isn't ruled out.", "The remaining notes are on the crystal's structure and ground state.", "The gap in r²SCAN is typically 20 to 30% too narrow, by our tests."], "caution": "Some of these results are doubtful; see the notes after them.", "structure": {"cell": {"a": 11.846}, "sites": [["Ca", "24c", 0.125, 0, 0.25], ["Al", "16a", 0, 0, 0], ["Si", "24d", 0.375, 0, 0.25], ["O", "96h", 0.0383, 0.0451, 0.6512]], "relaxed_in": "r²SCAN", "starting_structure": "a measured one from the Crystallography Open Database"}, "values": {"host_band_gap_eV": 7.07, "stable_charges": [-1, -2, -3], "further_charges_may_be_stable": true, "transition_levels": [{"charges": "-1/-2", "above_valence_band_eV": null, "below_conduction_band_eV": null}, {"charges": "-2/-3", "above_valence_band_eV": 3.02, "below_conduction_band_eV": 4.05, "kind": "hole localised at the defect"}], "formation_energy_with_fermi_level_at_valence_band_top_eV": {"-1": null, "-2": 10.75, "-3": 13.77}, "formation_energy_with_fermi_level_in_mid_gap_eV": 3.17, "growth_for_these_energies": {"favours_the_defect": "most", "chemical_potentials_from_elements_at_0_K_eV": {"Al": -6.9}, "in_equilibrium_with": ["O₂ gas at 1000 K and 1 bar", "solid CaSiO₃ from the Materials Project"]}, "opposite_growth": {"chemical_potentials_from_elements_at_0_K_eV": {"Al": -0.91}, "in_equilibrium_with": ["elemental Si", "solid Al₂O₃ from the Materials Project", "solid Ca₂Al₂SiO₇ from the Materials Project"], "adds_to_formation_energy_eV": 5.99}, "unpaired_electrons": {"-2": 1, "-3": 0}, "capture_of_a_carrier": {"charge_before": -2, "captures": "electron", "zero_phonon_line_eV": 4.05, "relaxation_energy_eV": 1.2, "mean_phonon_energy_meV": 82, "huang_rhys_factor": 14.6, "classical_barrier_to_nonradiative_capture_eV": 1.69, "emission_peak_if_radiative_eV": 2.85, "emission_width_at_300_K_eV": 0.77}}, "ground_state": {"method": "r²SCAN", "program": "our DFT code", "energy_above_hull_meV_per_atom": 0, "magnetic_order": "none"}, "notes_on_the_results": {"notes": ["Charges from +3 to −3 were calculated, in a supercell of 80 atoms whose images lie 10.3 Å apart. There, at one mean-value k-point, away from Γ, VASP relaxed 49 defect structures with PBEsol, and then, with r²SCAN, the best at each charge that the defect held. A relaxation stops, often at its first step in the second functional, once it is predicted to gain under 4 meV more in the first or 8 meV in the second, and that gain is counted. One that runs out of steps may have up to 50 meV left. The size correction (after Kumagai and Oba) uses a static permittivity of 8.6.", "Aligned by the mean electrostatic potential, HSE06's valence-band top lies 0.86 eV below r²SCAN's, and its conduction-band bottom 0.33 eV above r²SCAN's, whose gap is 5.87 eV with the supercell's settings. Unless it is said below, a deep level stays put while those edges move, so its depth changes by that edge's shift.", "The level (−1/−2) isn't given: a further hole may well be held like the one before it, but this method can't show how deeply. At the level (−2/−3) the hole is localised on a single O (one with 2 Ca and 1 Si neighbours). Its energy is taken from the orbital that it empties, in the distorted cell with that orbital filled, since r²SCAN would spread it out, and moves with the valence-band top from r²SCAN to HSE06. It isn't known whether the defect can turn positive.", "At a charge of −3, its 6 nearest O (at first 1.92 Å away) move about 0.25 Å outwards. At a charge of −2 the defect has the localised hole. 76% of its orbital is on one O, with 7% on another O nearby. The first O's bond to Si, of 1.58 Å, lengthens by 0.09 Å, and its 2 bonds to Ca, of 2.24 Å, lengthen by between 0.10 and 0.19 Å.", "At a charge of −2 the defect can capture an electron from the conduction-band bottom, which frees 4.05 eV. The atoms then move, by 1.7 amu^½ Å in mass-weighted distance, and give 1.20 eV to phonons, so the emission peaks at 2.85 eV. Of that relaxation, 0.40 eV is the correction for the cell's size, mostly for the ions' polarisation beyond it. The motion and its forces are only those within the cell. By the forces that set off that motion, the phonons' mean energy is 82 meV, and so the Huang–Rhys factor is 15. That makes the band 0.74 eV wide at half its height in the cold, and 0.77 eV at 300 K. The two states' parabolas cross 1.7 eV up, which is the classical barrier to capture without light. Any error in HSE06's gap passes into these energies. Stiff modes rule the phonons' mean energy, so the Huang–Rhys factor is a lower bound. In our tests in GaN, this method's emission peaks were 0.15 to 0.9 eV too low.", "These further numbers aren't settled. States at a charge of +2, +1, 0 and −1 aren't counted, since this method can't put a further, loosely held hole on the same footing as the trapped first one. If they are counted, then by r²SCAN's own states, at +3, +2, +1, 0, −1, −2 and −3, without the trapped one, (+2/+1) lies 0.52 eV above the valence-band top, (+1/0) lies 1.23 eV above the valence-band top, (0/−1) lies 1.64 eV above the valence-band top and (−1/−2) lies 2.09 eV above the valence-band top.", "With the Fermi level at the valence-band top, Si on Al's site and a distant vacancy of Si together cost 9.4 eV less, so there this vacancy may turn into such a pair. By this method a hole also traps itself in the perfect crystal, by 0.77 eV, so no more than the rest of its depth binds it to the defect. Whether a charge more positive than −1 is stable isn't known, since that turns on an energy that this method can't give.", "These numbers aren't settled, and are only for information. With the Fermi level at the valence-band top, the formation energy came out at 10.25 eV or less at a charge of 0 and 10.50 eV or less at −1. A bound isn't a run's energy, but that of the next charge with a weakly bound carrier added.", "O₂ is taken as no richer than at 1000 K and 1 bar, and all else is at 0 K. With the Fermi level less than 2.48 eV below the conduction-band bottom its energy is below zero, so it would form until it had pushed the Fermi level back.", "The size correction reaches 2.8 eV, so the energy at a charge of −3 is less sure. HSE06 often makes so wide a gap too narrow, by a few tenths of an eV or, in the widest, by over 2 eV, so levels may lie further from one edge or both than is given, and one just inside the true gap may be missed. The edges' error also passes into the formation energies of charged states, and of those with a shallow or localised carrier."]}, "run_times": {"this_property": ["Our DFT code, r²SCAN single point (80 atoms, 3×3×3 k-mesh): 8 s on 16 vCPUs (AMD EPYC).", "Our DFT code, HSE06 single point (80 atoms, 2×2×2 k-mesh): 2.9 min on 16 vCPUs (AMD EPYC).", "Our DFT code, r²SCAN single point with band energies (80 atoms, 3×3×3 k-mesh, bands at 4 k-points): 12 s on 16 vCPUs (AMD EPYC).", "Our DFT code, r²SCAN DFPT Γ-point phonons, permittivity and Born charges with their ground state (80 atoms, 3×3×3 k-mesh, further k-points of its own for the field's response): 9.0 min on 16 vCPUs (Intel Xeon).", "pydefect, finite-size charge corrections, 60 runs: 2 to 4 s each on 4 vCPUs (AMD EPYC), summing to 2.4 min.", "Its runs, timed or not, include those on the perfect crystal, and any on an element, but not those behind its hull of competing phases."]}}